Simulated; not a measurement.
{"title": "The resistivity that dilute Al adds to Rh", "method": "Plane-wave PAW DFT in our DFT code, at 570 eV with a Fermi–Dirac smearing of 0.1 eV. In a small cell of 64 sites, r²SCAN relaxed each defect from one or more shaken starts with no symmetry, and the lowest end was searched for lower electronic and magnetic states in each functional but LAK, which is run without spin, and only where r²SCAN finds no moment. A moment that gains under 0.01 eV is dropped. That form, and up to two within 0.2 eV of it, were then relaxed with their symmetry held in a large cell of 216 sites at the crystal's own lattice, which chose between them. The resistivity is that of a lone defect in the infinite metal, to all orders in the large cell's self-consistent potential (on 4×4×4 k-points), and is averaged over its equivalent sites and orientations. One at.% is one defect for each 100 of the crystal's atoms. PBEsol, RPBE and LAK take the same structure, scaled to their own volume of the crystal. It's the cold, dilute limit, with no phonons, clusters or Kondo effect, and with no spin–orbit coupling unless that is named.", "our tests": "In our r²SCAN tests on about ten symmetric defects in six good metals, a denser mesh or a smearing of 0.04 eV changed the resistivity by at most 2%, and a cell of half the size by at most 4% (or 5% for one very weak scatterer). On 28 impurities' places, about twice as many fresh starts of the same kinds found nothing lower by more than about 0.01 eV, but other kinds of start often did. The functionals' spread is no bound on the error. Where H, B, C, N, O, F, P, S, Cl or Ar stands for a host atom, it was also searched from farther off that site. That found a lower form or pair at about one site in five, as their records say. Other guests had that search only in a few roomy hosts. About 600 of the searched sites also had a wider search in VASP, which led to a still lower form or pair at about 4% of them, so some of the rest probably have one too.", "lab check": "This method passed its lab check on elemental metals. The main method differed from the measured residual resistivities of 67 solutes and vacancies, in 12 elemental metals, by 30% on average, where our limit for passing is 35%. The 6 vacancies were off by a factor of 1.6 on average (5 too high), and the 12 solutes in cobalt by a factor of 1.6 on average (11 too low). The worst was a magnetic solute, too low by a factor of 4.9 in r²SCAN, but within a quarter in three other functionals. The main method differed from 6 less certain values, among them Ru's only two, by a factor of 2.3 on average. We found no measurement for Rh, Ir or a compound.", "host": {"formula": "Rh", "structure": "fcc", "space group": "Fm-3m (225)", "a, b and c in r²SCAN, Å": [3.802, 3.802, 3.802]}, "defects": [{"defect": "Al on the Rh site", "the added resistivity in the dilute limit, in µΩ·cm per at.%, as a mean over directions": {"r²SCAN": 3.14, "PBEsol": 3.17, "RPBE": 3.18, "LAK": 3.13}, "the methods' range, as % of their mean": 2, "that resistivity from the small cell, in r²SCAN": {"relaxed": 3.12, "with the host's atoms left on their sites": 3.12}, "the relaxed defect, in r²SCAN": {"nearest atoms' distances from it, Å (and those of their sites in the perfect crystal)": ["12 Rh at 2.68 (2.69)"], "largest move of a host atom, Å": 0.01, "swelling of the crystal at a fixed number of sites, Å³, from the stress": -0.3, "Bader charge, e": 2.12}, "search": {"starts": 1}}], "series": ["The resistivity of Al in place of an atom in conductors for wiring", "The resistivity of foreign atoms on the Rh site of Rh"], "structures, in r²SCAN": {"crystal": {"primitive vectors, Å": [[0.0, 1.9011, 1.9011], [1.9011, 0.0, 1.9011], [1.9011, 1.9011, 0.0]], "atoms, Å": ["Rh 0 0 0"], "supercell, in primitive vectors": [[6, 0, 0], [0, 6, 0], [0, 0, 6]]}, "Al on the Rh site": {"place in the crystal, Å": [0.0, 0.0, 0.0], "nearest atoms, from there": ["Al 0 0 0", "Rh 1.895 1.895 0", "Rh -1.895 -1.895 0", "Rh 1.895 0 1.895", "Rh 0 -1.895 1.895", "Rh -1.895 0 -1.895", "Rh 0 1.895 -1.895", "Rh 0 1.895 1.895", "Rh -1.895 0 1.895", "Rh -1.895 1.895 0", "Rh 0 -1.895 -1.895", "Rh 1.895 0 -1.895", "Rh 1.895 -1.895 0", "Rh 0 0 3.795", "Rh 0 3.795 0", "Rh -3.795 0 0", "Rh 3.795 0 0", "Rh 0 -3.795 0", "Rh 0 0 -3.795"]}}, "run_times": ["r²SCAN relaxation of the perfect crystal in our DFT code (1 atoms): 4 s on 8 vCPUs (AMD EPYC).", "r²SCAN relaxations from several starts, without symmetry, in our DFT code (64 atoms): 2,067 s on 16 vCPUs (AMD EPYC).", "r²SCAN search for lower electronic states in our DFT code (64 atoms): 1,208 s on 16 vCPUs (AMD EPYC).", "PBEsol stresses of the perfect crystal, for its volume, in our DFT code (1 atoms): 6 s on 8 vCPUs (AMD EPYC).", "PBEsol search for lower electronic states in our DFT code (64 atoms): 175 s on 16 vCPUs (AMD EPYC).", "RPBE stresses of the perfect crystal, for its volume, in our DFT code (1 atoms): 6 s on 8 vCPUs (AMD EPYC).", "RPBE search for lower electronic states in our DFT code (64 atoms): 218 s on 16 vCPUs (AMD EPYC).", "r²SCAN relaxation in our DFT code (216 atoms): 205 s on 16 vCPUs (AMD EPYC).", "r²SCAN residual resistivity in our DFT code, 3 runs (64 to 216 atoms): 50 to 502 s each on 16 vCPUs (AMD EPYC).", "PBEsol residual resistivity in our DFT code (216 atoms): 512 s on 16 vCPUs (AMD EPYC).", "RPBE residual resistivity in our DFT code (216 atoms): 416 s on 16 vCPUs (AMD EPYC).", "LAK stresses of the perfect crystal, for its volume, in our DFT code (1 atoms): 7 s on 8 vCPUs (AMD EPYC).", "LAK residual resistivity in our DFT code (216 atoms): 613 s on 16 vCPUs (AMD EPYC).", "r²SCAN single point on the perfect supercell in our DFT code, 2 runs (64 to 216 atoms): 8 to 53 s each on 16 vCPUs (AMD EPYC).", "PBEsol single point on the perfect supercell in our DFT code (216 atoms): 42 s on 16 vCPUs (AMD EPYC).", "RPBE single point on the perfect supercell in our DFT code (216 atoms): 40 s on 16 vCPUs (AMD EPYC).", "r²SCAN stresses of the perfect crystal, for its volume, in our DFT code (1 atoms): 9 s on 8 vCPUs (AMD EPYC)."]}